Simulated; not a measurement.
{"formula": "Ba4BiIr3O12", "space_group": "C2/m", "property": "band gap", "method": {"name": "HSE06, without phonons or spin–orbit coupling", "program": "dft", "known_error": "In our tests HSE06 gave no result for about one crystal in 500."}, "notes": ["The remaining notes are on the crystal's structure and ground state.", "The ground state's band edges weren't searched for again with spin–orbit coupling, so its gap with that may be too wide. The ground state's two gaps alone don't show whether spin–orbit coupling has inverted the bands.", "Without a U, r²SCAN can turn an insulating oxide or halide with moments into a metal.", "The magnetic orders were compared without spin–orbit coupling, which is strong on Ir, and can change which is lowest.", "r²SCAN can give a metal moments that are too large, or that the real one lacks, and can choose the wrong order."], "caution": "The crystal's structure or ground state is in some doubt; see the notes after the results.", "values": {"band_gap_eV": null}, "structure": {"cell": {"a": 10.283, "b": 5.903, "c": 29.777, "beta": 93.54}, "sites": [["Ba", "4i", -0.0078, 0, 0.2837], ["Ba", "4i", 0.0008, 0, 0.1297], ["Ba", "4i", 0.3238, 0, 0.9514], ["Ba", "4i", 0.3315, 0, 0.7964], ["Ba", "4i", 0.3323, 0, 0.5369], ["Ba", "4i", 0.343, 0, 0.3825], ["Bi", "2a", 0, 0, 0], ["Bi", "4i", 0.3289, 0, 0.667], ["Ir", "2c", 0, 0, 0.5], ["Ir", "4i", 0.0147, 0, 0.4153], ["Ir", "4i", 0.3185, 0, 0.2516], ["Ir", "4i", 0.3344, 0, 0.1667], ["Ir", "4i", 0.3482, 0, 0.0819], ["O", "4i", 0.1264, 0, 0.6338], ["O", "4i", 0.1628, 0, 0.4649], ["O", "4i", 0.1739, 0, 0.2024], ["O", "4i", 0.2072, 0, 0.0336], ["O", "4i", 0.4548, 0, 0.2988], ["O", "4i", 0.4961, 0, 0.1317], ["O", "8j", 0.058, 0.265, 0.9492], ["O", "8j", 0.0763, 0.2273, 0.5455], ["O", "8j", 0.0951, 0.2652, 0.7883], ["O", "8j", 0.1071, 0.235, 0.3845], ["O", "8j", 0.2243, 0.2409, 0.2825], ["O", "8j", 0.2402, 0.2703, 0.8789]], "relaxed_in": "r²SCAN", "starting_structure": "a measured one from the Crystallography Open Database"}, "ground_state": {"method": "r²SCAN", "program": "dft", "energy_above_hull_meV_per_atom": 1, "band_gap_eV": 0.0, "band_gap_with_spin_orbit_eV": 0.08, "magnetic_order": "antiferromagnetic", "kind_of_order_is_decided_in_this_method": false}, "notes_on_the_results": {"notes": ["HSE06 gave no result. For this cell, the quick way to the hybrid's levels needs more memory than its run had here, and the other way might outlast the hours that it's given.", "The remaining notes are on the crystal's structure and ground state.", "The magnetic order is undecided, since the lowest states are too close to rank with confidence."]}, "run_times": {"this_property": ["The DFT code, check of an input that wasn't run, unfinished: 14 s on 32 vCPUs (Intel Xeon)."]}}